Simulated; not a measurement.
{"formula": "Hf2ZrNi4Bi2Sb2", "space_group": "I-42m", "property": "Seebeck coefficient against doping and temperature", "of": {"carriers": "electrons"}, "method": {"name": "Boltzmann equation at a constant relaxation time, on HSE06's bands with spin–orbit coupling, as our own script fitted them to its levels and r²SCAN's", "program": "The DFT code and BoltzTraP2 26.3.1", "known_error": "In our tests on 16 doped crystals with gaps under 1 eV in r²SCAN, it missed 66 measured coefficients by 20 μV/K in the median, and nine in ten by under 70."}, "notes": ["BoltzTraP2 interpolated the bands from 234 k-points that symmetry leaves distinct, and misses further points near the edges by about 2 meV.", "In an intermetallic compound of a transition metal, HSE06 can make the gap far too wide.", "Each mass is that of one parabolic band with as many electrons and the same conductivity or Seebeck coefficient. Those are of the electrons alone, and count the undoped crystal's own among them.", "The values without an axis are for grains of all orientations side by side.", "While one sign of carrier conducts, the coefficient depends on how the relaxation time changes with energy, and not on its length. The second set of values has scattering in proportion to the density of states, which in doped crystals missed measurements by more, nearly always falling short, and sometimes had the wrong sign.", "Doping only moves the Fermi level in the static crystal's bands, which is crude at 10²¹ per cm³. Phonon drag and polarons are left out, and whether the crystal can be so doped or so heated isn't calculated.", "The remaining notes are on the crystal's structure and ground state.", "Without spin–orbit coupling, the gap in r²SCAN of a compound of Pb, Bi or Po can be far wider than the real one, as it is in PbTe and Bi₂Te₃."], "caution": "Some of these results are doubtful; see the notes after them.", "structure": {"cell": {"a": 6.101, "c": 12.155}, "sites": [["Hf", "4d", 0, 0.5, 0.25], ["Zr", "2a", 0, 0, 0], ["Ni", "8i", 0.2383, 0.2383, 0.1342], ["Bi", "4c", 0, 0.5, 0], ["Sb", "4e", 0, 0, 0.2621]], "relaxed_in": "r²SCAN", "starting_structure": "a calculated one from the Open Quantum Materials Database"}, "values": {"net_doping_per_cm3": [1e+18, 1e+19, 1e+20, 1e+21], "seebeck_coefficient_microvolt_per_K": {"300 K": [-496, -306, -148, -47], "600 K": [-540, -422, -237, -94], "900 K": [-95, -383, -295, -132]}, "seebeck_coefficient_with_scattering_by_density_of_states_microvolt_per_K": {"300 K": [-397, -210, -88, -18], "600 K": [-460, -330, -160, -41], "900 K": [-52, -301, -212, -70]}, "seebeck_coefficient_by_axis_microvolt_per_K": {"a": {"300 K": [-477, -288, -142, -51], "600 K": [-489, -417, -237, -102], "900 K": [32, -336, -300, -142]}, "c": {"300 K": [-531, -336, -157, -42], "600 K": [-618, -430, -237, -83], "900 K": [-449, -458, -287, -117]}}, "conductivity_over_relaxation_time_1e18_per_ohm_m_s": {"300 K": [0.041, 0.41, 4.1, 41], "600 K": [0.046, 0.41, 4.2, 40], "900 K": [0.28, 0.49, 4.1, 39]}, "conductivity_over_relaxation_time_by_axis_1e18_per_ohm_m_s": {"a": {"300 K": [0.04, 0.39, 3.5, 36], "600 K": [0.042, 0.36, 3.6, 36], "900 K": [0.31, 0.46, 3.6, 35]}, "c": {"300 K": [0.043, 0.45, 5.3, 52], "600 K": [0.054, 0.52, 5.3, 49], "900 K": [0.22, 0.57, 5.1, 45]}}, "undoped_seebeck_coefficient_microvolt_per_K": {"300 K": 127, "600 K": 21, "900 K": -27}, "undoped_seebeck_coefficient_with_scattering_by_density_of_states_microvolt_per_K": {"300 K": -241, "600 K": 2, "900 K": 5}, "undoped_seebeck_coefficient_by_axis_microvolt_per_K": {"a": {"300 K": 375, "600 K": 202, "900 K": 99}, "c": {"300 K": -1132, "600 K": -661, "900 K": -428}}, "undoped_conductivity_over_relaxation_time_1e18_per_ohm_m_s": {"300 K": 1.8e-05, "600 K": 0.02, "900 K": 0.28}, "undoped_conductivity_over_relaxation_time_by_axis_1e18_per_ohm_m_s": {"a": {"300 K": 2.2e-05, "600 K": 0.024, "900 K": 0.32}, "c": {"300 K": 8.8e-06, "600 K": 0.013, "900 K": 0.2}}, "undoped_carriers_of_each_sign_per_cm3": {"300 K": 200000000000000.0, "600 K": 2.3e+17, "900 K": 3.5e+18}, "fermi_level_above_the_conduction_band_bottom_eV": {"300 K": [-0.07, -0.01, 0.08, 0.28], "600 K": [-0.22, -0.1, 0.04, 0.26], "900 K": [-0.28, -0.2, -0.02, 0.24]}, "conductivity_mass_in_electron_masses": {"300 K": [0.69, 0.69, 0.68, 0.68], "600 K": [0.68, 0.68, 0.68, 0.7], "900 K": [0.69, 0.69, 0.69, 0.73]}, "seebeck_mass_in_electron_masses": {"300 K": [1.0, 1.1, 1.3, 1.6], "600 K": [1.3, 1.3, 1.4, 1.7], "900 K": [1.5, 1.5, 1.5, 1.7]}, "highest_power_factor_over_relaxation_time_1e10_W_per_m_K2_s": {"300 K": 10, "600 K": 35, "900 K": 67}, "doping_at_that_power_factor_per_cm3": {"300 K": 3e+20, "600 K": 1e+21, "900 K": 1e+21}, "seebeck_coefficient_at_that_power_factor_microvolt_per_K": {"300 K": -88, "600 K": -94, "900 K": -132}, "with_a_coefficient_of_at_least_100_microvolt_per_K": {"highest_power_factor_over_relaxation_time_1e10_W_per_m_K2_s": {"300 K": 10, "600 K": 35}, "doping_at_that_power_factor_per_cm3": {"300 K": 2e+20, "600 K": 9e+20}, "seebeck_coefficient_at_that_power_factor_microvolt_per_K": {"300 K": -101, "600 K": -101}}, "gap_of_these_bands_eV": 0.61}, "ground_state": {"method": "r²SCAN", "program": "dft", "energy_above_hull_meV_per_atom": 0, "magnetic_order": "none"}, "notes_on_the_results": {"notes": ["The bands are r²SCAN's, corrected by a fit to HSE06's own levels at 47 k-points. Near the edges the fit misses a point that is left out of it by about 7 meV, on average.", "The bands have a gap of 0.61 eV, against a gap of 0.58 eV in r²SCAN with spin–orbit coupling. HSE06 was made self-consistent on a thin k-mesh, which can widen a narrow gap by about 0.05 eV.", "Within 0.3 eV of their bottom, the conduction bands have minima at the zone-boundary point k = (0, 0, 1) (one valley), at the zone-boundary point k = (0, 0, 1) (one valley, 0.06 eV higher) and at the zone-boundary point k = (0, 0, 1) (one valley, 0.12 eV higher). Here k is in the reciprocal axes of the conventional cell. Near the valence band's top the fit misses one of HSE06's own levels by 28 meV. Valleys with a barrier of under 15 meV between them count as one.", "The undoped crystal's own electrons and holes change the coefficient by 10 μV/K or more up to 10¹⁸ per cm³ at 600 K and up to 10¹⁹ at 900 K, and the second set's often at heavier doping and lower temperature too. Those values hang on the gap, and on giving electrons and holes the same relaxation time.", "The undoped values hang on the gap, and the coefficient above all on the assumption that electrons and holes have the same relaxation time. At 300 and 900 K the two sets disagree even in its sign, so the bands alone don't settle it. At 300 K they hold only for a perfect crystal, since a real one's defects can outnumber so few carriers. At 300 K the coefficient can be tens of μV/K off, since the sums count no state over 18 kT from the Fermi level.", "The highest power factor is sought among the dopings of 10¹⁷ to 10²¹ per cm³ that give the coefficient the carriers' own sign, and leave the Fermi level within 0.5 eV of the gap. At 600 and 900 K it is still rising at one of those limits. At 300 and 600 K its coefficient is under 100 μV/K in size, so the carriers' own conduction of heat would leave a poor thermoelectric."]}, "run_times": {"this_property": ["r²SCAN+SOC single point with band energies, 8 runs (11 atoms, 75 k-points): from 17 s (bands at 5 k-points) to 63 s (bands at 57 k-points) on 16 vCPUs, summing to 5.5 min.", "Gaussian-process model of a hybrid's correction to the bands, 4 runs: 2 s each on 4 vCPUs (Intel Xeon), summing to 8 s.", "HSE06+SOC single point with band energies, 4 runs (11 atoms, 16 k-points, light settings): from 2.6 min (bands at 9 k-points) to 9.4 min (bands at 12 k-points) on 16 vCPUs, summing to 21 min.", "BoltzTraP2, band interpolation and Boltzmann transport (11 atoms, 18 bands, 234 irreducible k-points): 5 s on 4 vCPUs (Intel Xeon).", "BoltzTraP2, band interpolation and search for valleys (11 atoms, 18 bands, 234 irreducible k-points): 3 s on 4 vCPUs (Intel Xeon).", "Together these used 7.0 vCPU-hours."]}}